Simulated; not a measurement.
{"material": "amorphous SiO₂/largely crystalline HfO₂ with an oxide layer of 75% Sn and 25% Tc", "family": "dipole layers between amorphous silica and largely crystalline hafnia", "design": {"dopant": "Tc", "codopant": "Sn", "share": 75}, "added_cations_1e14_per_cm2": {"Sn": 5.44, "Tc": 1.81}, "method": "Learned potentials made this structure. NEP89 quenched the two films, and PET-MAD relaxed them, and then, with every mass set to 25 u, melted the middle of the stack at 5000 K, held it at 3200 K for 4.5 ps, cooled it to 1400 K in 9 ps and then to 100 K, and relaxed it. r²SCAN at 500 eV (PAW, Γ point, dipole correction) then relaxed it for up to 12 steps, towards 0.12 eV/Å. Atoms tagged 0 stayed where the potentials put them, and those tagged 2 moved as one body. The undoped stacks' and crystalline oxides' values were calculated beforehand in the DFT code, with the same PAW files. A threshold shift is the vacuum step of a blank, which is the same stack with a layer of HfO₂, less this stack's. In trials with Tc alone, no chain of bonds joined the silica to the hafnia in 8 of 11 cells. The shift of such a cell is that of two separate faces with the oxide between them, and not of a bonded gate stack.", "check_against_measurements": "This method missed its check: for six elements, differences between mean shifts were 0.32 V off, where 0.25 was allowed and predicting no change gives 0.44. That supports a large change's direction, and not its size. The other quantities are unchecked. No measured shift was compared for Sn. No measured shift was compared for Tc.", "limits": "There is no silicon channel, gate metal or fixed charge, and the layer was put at the interface by hand. The potentials have no explicit long-range electrostatics. PET-MAD's energies favour large dipoles more than r²SCAN's do, so it probably exaggerates differences between layers. The slab's free faces can set its gap. The melt's height is fixed by an assumed volume for each oxide, which the added thickness mostly repeats.", "note": "This is one small glass. Its step scatters from glass to glass by 0.6 to 1.2 V, depending on the layer, so only the mean of many is a prediction. A state's shares are as the DFT code divides it among the atoms, and another division would give other shares.", "zero_of_the_shifts": "The blank only adds HfO₂ to HfO₂, which should shift nothing, yet its vacuum step lies 0.26 ± 0.05 V from that of the stack with no layer, for an unknown cause. So the zero of these shifts is unsure by about that much, and those from the blank were mostly more negative than the measured ones.", "threshold_shift_of_all_cells_V": {"mean": 0.016, "standard_error": 0.079, "cells": 110, "mean_from_the_stack_with_no_layer": 0.303}, "left_out_of_the_mean_because": "the gap was under 0.2 eV", "r2SCAN": {"vacuum_step_hafnia_less_silica_eV": -1.322, "slab_gap_eV": 0.007, "highest_filled_state_shares": {"O": 0.37, "Si": 0.01, "Hf": 0.02, "Sn": 0.01, "Tc": 0.59}, "lowest_empty_state_shares": {"O": 0.43, "Si": 0.0, "Hf": 0.02, "Sn": 0.01, "Tc": 0.53}, "threshold_shift_V": -0.295, "largest_force_left_eV_per_angstrom": 0.158, "dopants": {"Sn": {"effective_coordination_number": 4.36, "oxygen_bond_angstrom": 1.99, "share_of_its_oxygens_on_Si": 0.57, "share_of_its_oxygens_on_Hf": 0.3}, "Tc": {"effective_coordination_number": 4.19, "oxygen_bond_angstrom": 1.805, "share_of_its_oxygens_on_Si": 0.1, "share_of_its_oxygens_on_Hf": 0.6}}, "Si_O_Si_bridges": 39, "oxygens_on_one_Si": 18, "O_O_bonds": 1}, "structure_from_the_learned_potentials": {"cell_angstrom": [10.5, 10.5, 30.0], "elements": "O O O O Si O Si O O O O O Si O O Si Si Si O Si Si O O O Si O Si O O Si O O O Si O O O O O Si Si O O Si O O O O O Si Si O O O O O O Si Si O Si O O O Si Si O O Si O O Si O O Hf Hf O O O O O O O O O Hf Hf O Hf O Hf Hf Hf Hf O O Hf O Hf O O O O O O O O Hf Hf O Hf Hf Hf O O O Hf O O O O O O Hf O Hf O O O O O O Hf Hf O O O Hf O O O O Hf Hf O O Sn O O Sn O O O Sn O O O O Sn O Tc O Sn O O O O Sn O O Tc", "tags": "101100001101111010111001000011101101111100010001011101000000111001010010112112121122211212111222212212111212222211222221211211111212212111122212111111111111111111111111111", "positions_angstrom": [[6.282, 8.242, 11.486], [8.443, 6.073, 7.768], [1.23, 7.44, 11.898], [2.097, 4.018, 20.502], [9.724, 2.888, 8.249], [2.887, 0.908, 7.954], [4.263, 3.494, 6.922], [10.034, 6.24, 5.758], [3.456, 7.902, 10.138], [0.416, 9.215, 10.231], [4.219, 4.968, 6.255], [9.887, 6.657, 10.078], [3.84, 3.493, 10.134], [5.024, 2.682, 10.926], [1.791, 5.89, 9.826], [7.697, 0.242, 5.779], [1.034, 9.006, 14.64], [8.454, 5.959, 6.135], [9.971, 2.367, 12.539], [0.696, 6.251, 10.936], [5.735, 5.847, 14.622], [3.634, 6.554, 8.116], [2.22, 6.694, 5.952], [2.521, 9.916, 11.303], [1.938, 1.7, 6.867], [7.77, 4.581, 5.545], [6.352, 8.117, 6.039], [4.83, 7.526, 5.894], [7.678, 5.447, 10.24], [6.133, 9.758, 10.959], [7.293, 2.777, 12.415], [3.028, 2.708, 6.166], [8.909, 8.67, 8.68], [8.949, 5.648, 9.229], [8.655, 2.882, 7.062], [9.662, 2.107, 9.702], [4.318, 6.568, 15.105], [5.252, 7.315, 18.75], [2.642, 10.016, 8.486], [8.654, 2.936, 13.302], [7.491, 9.409, 8.422], [9.236, 10.458, 5.336], [0.541, 7.594, 7.853], [3.343, 9.522, 9.96], [6.641, 9.567, 5.307], [3.904, 3.24, 8.514], [10.012, 4.357, 8.884], [7.222, 10.063, 9.836], [6.643, 8.289, 7.622], [3.314, 6.365, 9.648], [5.872, 2.014, 12.172], [4.799, 10.104, 10.092], [7.672, 0.173, 7.413], [0.08, 7.74, 14.865], [0.144, 10.117, 7.62], [0.609, 8.67, 5.452], [5.844, 3.1, 6.751], [0.024, 8.908, 8.701], [0.727, 7.261, 6.252], [7.322, 1.73, 5.227], [1.183, 9.075, 11.679], [2.351, 3.007, 10.642], [4.133, 5.126, 10.333], [1.306, 0.767, 5.695], [0.179, 10.134, 5.99], [3.68, 7.912, 15.796], [0.671, 2.4, 7.668], [0.751, 9.623, 13.129], [3.73, 6.478, 6.519], [7.495, 7.1, 5.493], [6.251, 0.435, 12.037], [7.357, 3.101, 6.133], [7.75, 6.168, 17.986], [2.142, 8.943, 20.231], [7.341, 7.094, 24.345], [0.892, 7.21, 20.645], [2.756, 6.664, 19.851], [8.489, 1.844, 24.773], [4.52, 3.635, 19.082], [8.815, 3.595, 22.96], [5.124, 1.381, 16.541], [10.173, 8.876, 21.042], [3.239, 5.34, 24.77], [0.842, 3.591, 22.767], [0.802, 8.843, 24.726], [1.054, 0.135, 20.68], [8.844, 1.74, 19.533], [8.49, 8.842, 24.773], [6.274, 3.424, 20.54], [6.09, 3.596, 22.76], [6.47, 0.273, 17.546], [3.886, 1.564, 18.708], [3.516, 8.576, 18.747], [7.342, 3.594, 24.346], [3.245, 8.848, 24.769], [6.049, 8.845, 24.714], [4.681, 8.846, 23.24], [5.895, 4.394, 15.35], [9.933, 8.844, 23.251], [3.244, 1.844, 24.769], [5.893, 5.756, 13.015], [3.561, 3.594, 22.952], [3.102, 3.689, 14.902], [4.99, 10.165, 18.93], [7.793, 10.402, 19.564], [3.565, 7.095, 22.96], [10.44, 10.394, 18.842], [4.68, 1.846, 23.239], [7.344, 0.093, 24.346], [0.8, 1.846, 24.728], [9.932, 1.845, 23.252], [2.094, 3.593, 24.35], [6.106, 0.282, 20.707], [7.662, 9.011, 17.454], [8.814, 7.097, 22.955], [6.044, 5.345, 24.717], [2.094, 7.094, 24.35], [6.091, 7.093, 22.758], [0.843, 7.097, 22.766], [7.824, 7.662, 20.184], [3.564, 0.097, 22.953], [8.132, 1.346, 17.239], [2.761, 10.331, 17.88], [2.099, 0.094, 24.351], [6.111, 1.754, 18.952], [5.985, 7.031, 20.652], [2.854, 7.618, 17.163], [7.442, 1.875, 21.126], [4.833, 1.82, 21.089], [0.797, 5.348, 24.718], [7.138, 5.307, 20.868], [8.487, 5.347, 24.769], [4.678, 5.344, 23.242], [1.108, 0.786, 17.276], [6.048, 1.847, 24.713], [5.153, 8.86, 21.119], [2.411, 1.342, 19.993], [8.675, 5.602, 19.618], [4.669, 5.308, 20.948], [8.817, 0.094, 22.96], [0.843, 0.093, 22.77], [6.092, 0.093, 22.76], [9.034, 8.797, 19.063], [9.928, 5.347, 23.245], [8.161, 3.629, 19.375], [0.434, 2.404, 15.722], [9.973, 6.033, 14.076], [10.169, 5.593, 21.049], [0.624, 5.244, 15.446], [6.523, 7.39, 17.089], [0.69, 10.125, 15.768], [4.944, 2.033, 13.472], [8.917, 7.073, 12.759], [7.266, 6.557, 11.869], [8.464, 2.073, 14.717], [0.393, 4.935, 11.838], [10.246, 2.33, 18.024], [2.484, 4.946, 17.939], [1.788, 3.947, 16.279], [5.035, 8.736, 16.414], [9.2, 2.634, 16.375], [10.22, 7.159, 18.985], [0.403, 3.076, 10.971], [8.765, 4.497, 13.706], [2.662, 8.658, 14.766], [6.912, 6.785, 15.253], [10.14, 1.603, 21.009], [4.781, 2.799, 15.212], [2.554, 2.306, 17.304], [8.713, 4.188, 16.545], [3.191, 4.854, 19.614]]}, "structure_after_r2SCAN": {"cell_angstrom": [10.5, 10.5, 30.0], "elements": "O O O O Si O Si O O O O O Si O O Si Si Si O Si Si O O O Si O Si O O Si O O O Si O O O O O Si Si O O Si O O O O O Si Si O O O O O O Si Si O Si O O O Si Si O O Si O O Si O O Hf Hf O O O O O O O O O Hf Hf O Hf O Hf Hf Hf Hf O O Hf O Hf O O O O O O O O Hf Hf O Hf Hf Hf O O O Hf O O O O O O Hf O Hf O O O O O O Hf Hf O O O Hf O O O O Hf Hf O O Sn O O Sn O O O Sn O O O O Sn O Tc O Sn O O O O Sn O O Tc", "tags": "101100001101111010111001000011101101111100010001011101000000111001010010112112121122211212111222212212111212222211222221211211111212212111122212111111111111111111111111111", "positions_angstrom": [[6.158, 8.131, 11.382], [8.443, 6.073, 7.768], [1.205, 7.568, 11.84], [1.364, 4.097, 20.012], [9.724, 2.888, 8.249], [2.887, 0.908, 7.954], [4.263, 3.494, 6.922], [10.034, 6.24, 5.758], [3.332, 7.909, 10.123], [0.388, 9.314, 10.187], [4.219, 4.968, 6.255], [9.86, 6.687, 10.057], [3.717, 3.505, 10.107], [4.757, 2.552, 10.889], [1.751, 5.884, 9.842], [7.697, 0.242, 5.779], [0.729, 9.117, 14.442], [8.454, 5.959, 6.135], [9.796, 2.613, 12.496], [0.678, 6.362, 10.92], [5.204, 5.995, 14.366], [3.634, 6.554, 8.116], [2.22, 6.694, 5.952], [2.512, 9.982, 11.275], [1.938, 1.7, 6.867], [7.77, 4.581, 5.545], [6.352, 8.117, 6.039], [4.83, 7.526, 5.894], [7.663, 5.404, 10.215], [6.062, 9.662, 10.908], [7.13, 2.702, 11.949], [3.028, 2.708, 6.166], [8.908, 8.667, 8.657], [8.925, 5.657, 9.229], [8.655, 2.882, 7.062], [9.624, 2.11, 9.689], [3.847, 6.888, 14.676], [4.654, 7.358, 18.402], [2.611, 10.013, 8.449], [8.313, 3.082, 12.98], [7.491, 9.409, 8.422], [9.236, 10.458, 5.336], [0.541, 7.594, 7.853], [3.304, 9.526, 9.921], [6.641, 9.567, 5.307], [3.904, 3.24, 8.514], [10.012, 4.357, 8.884], [7.219, 10.018, 9.864], [6.643, 8.289, 7.622], [3.276, 6.369, 9.64], [5.708, 1.926, 12.054], [4.794, 10.017, 9.94], [7.672, 0.173, 7.413], [0.182, 7.609, 14.552], [0.144, 10.117, 7.62], [0.609, 8.67, 5.452], [5.844, 3.1, 6.751], [0.024, 8.908, 8.701], [0.727, 7.261, 6.252], [7.322, 1.73, 5.227], [1.129, 9.197, 11.621], [2.198, 3.109, 10.6], [4.081, 5.118, 10.314], [1.306, 0.767, 5.695], [0.179, 10.134, 5.99], [3.32, 8.209, 15.489], [0.671, 2.4, 7.668], [0.451, 9.783, 12.95], [3.73, 6.478, 6.519], [7.495, 7.1, 5.493], [6.006, 0.328, 12.014], [7.357, 3.101, 6.133], [7.149, 6.175, 17.675], [1.442, 8.983, 19.963], [6.588, 7.107, 24.009], [0.226, 7.234, 20.327], [2.068, 6.728, 19.443], [7.736, 1.857, 24.437], [3.901, 3.658, 18.77], [8.062, 3.608, 22.624], [4.472, 1.484, 16.327], [9.47, 8.881, 20.728], [2.486, 5.353, 24.434], [0.088, 3.604, 22.431], [0.049, 8.856, 24.39], [0.348, 0.183, 20.372], [8.116, 1.756, 19.213], [7.737, 8.855, 24.437], [5.604, 3.429, 20.226], [5.337, 3.609, 22.424], [5.836, 0.258, 17.183], [3.275, 1.593, 18.454], [2.89, 8.651, 18.527], [6.588, 3.607, 24.01], [2.492, 8.86, 24.433], [5.296, 8.858, 24.378], [3.928, 8.859, 22.904], [5.119, 4.634, 15.268], [9.18, 8.858, 22.915], [2.491, 1.858, 24.433], [5.511, 5.712, 12.804], [2.807, 3.607, 22.616], [2.49, 3.566, 14.505], [4.376, 10.194, 18.617], [7.143, 10.384, 19.297], [2.812, 7.108, 22.624], [9.774, 10.413, 18.551], [3.927, 1.859, 22.904], [6.591, 0.106, 24.01], [0.047, 1.859, 24.392], [9.179, 1.858, 22.916], [1.341, 3.606, 24.014], [5.449, 0.283, 20.385], [7.147, 9.053, 17.146], [8.06, 7.11, 22.619], [5.291, 5.358, 24.381], [1.341, 7.107, 24.015], [5.338, 7.106, 22.422], [0.09, 7.11, 22.43], [7.144, 7.656, 19.863], [2.811, 0.11, 22.617], [7.515, 1.344, 16.876], [2.156, 10.369, 17.625], [1.346, 0.107, 24.016], [5.552, 1.746, 18.659], [5.307, 7.046, 20.323], [2.476, 7.793, 16.805], [6.737, 1.884, 20.855], [4.116, 1.803, 20.708], [0.044, 5.362, 24.382], [6.421, 5.324, 20.547], [7.734, 5.36, 24.434], [3.925, 5.357, 22.906], [0.477, 0.822, 17.056], [5.295, 1.86, 24.377], [4.384, 8.854, 20.756], [1.679, 1.38, 19.645], [8.002, 5.609, 19.338], [3.931, 5.362, 20.611], [8.064, 0.107, 22.624], [0.09, 0.106, 22.435], [5.339, 0.106, 22.424], [8.406, 8.813, 18.786], [9.175, 5.36, 22.91], [7.459, 3.649, 19.103], [-0.117, 2.298, 15.531], [9.764, 6.058, 13.728], [9.474, 5.619, 20.746], [-0.187, 4.964, 15.224], [5.998, 7.454, 16.807], [0.118, 10.059, 15.605], [4.996, 2.104, 13.467], [8.666, 7.28, 12.658], [7.1, 6.413, 11.875], [7.981, 2.303, 14.38], [0.329, 5.112, 11.921], [9.594, 2.393, 17.806], [1.978, 5.008, 17.483], [1.225, 3.859, 15.952], [4.695, 8.977, 16.09], [8.6, 2.702, 16.129], [9.575, 7.166, 18.681], [0.279, 3.203, 10.934], [8.262, 4.714, 13.155], [2.385, 9.117, 14.538], [6.422, 6.875, 14.979], [9.401, 1.611, 20.698], [4.243, 2.917, 15.001], [1.947, 2.337, 17.075], [7.941, 4.183, 16.344], [2.549, 4.907, 19.225]]}, "run_times": ["melt and quench of 2 cells with the learned potential PET-MAD, 64 runs (171 atoms): 4,347 to 7,940 s each on 4 vCPUs (AMD EPYC).", "r²SCAN relaxation, 126 runs (171 atoms): 133 to 1,594 s each on 16 vCPUs (AMD EPYC, Intel Xeon).", "HSE06 single point, 4 runs (171 atoms): 742 to 1,314 s each on 16 vCPUs (AMD EPYC)."]}